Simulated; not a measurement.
{"formula": "Cu4Ag3", "space_group": "C2/m", "property": "relaxed structure and formation energy", "method": {"name": "r²SCAN", "program": "dft", "known_error": "On alloys and other crystals with few anions or none in our tests, it missed measured formation enthalpies by 0.05 eV per atom and volumes by 1.5% on average. Its competing phases and elements may have used any of our builds. Put on one zero, their energies agreed within 0.13 meV per atom in nine of ten, but about one magnetic run in fifty ended in another state."}, "notes": ["A learned potential took the relaxation's first steps, and DFT finished it. No distortion of lower symmetry was looked for, except any that an order of spins or orbitals brings, so the crystal may be unstable against one.", "The hull is built from a list of measured and predicted phases of these elements, in the same method. Most of those were relaxed by a learned potential and then loosely by DFT, which in a few left the potential's cell as it was.", "In our tests the cohesive energies of 22 transition metals missed by 0.4 eV per atom on average, and a compound carries its elements' errors in proportion.", "The states at the Fermi level are averaged over about 0.1 eV.", "A label such as Cu1 counts that element's sites, in the structure's order.", "The formation energy is relative to fcc Cu and fcc Ag.", "Our list of phases has no other structure of this formula, so none was compared."], "values": {"formation_energy_eV_per_atom": 0.08, "energy_above_hull_meV_per_atom": 80, "cohesive_energy_eV_per_atom": 3.38, "band_gap_eV": 0.0, "states_at_fermi_level_per_eV_per_atom": 0.27, "unenhanced_sommerfeld_coefficient_mJ_per_K2_per_mol_of_atoms": 0.64, "density_g_per_cm3": 9.8, "volume_Å3_per_atom": 13.99, "magnetic_order": "none", "dimensions_of_bonding": 3, "is_polar": false, "nearest_neighbours_Å": {"Cu–Cu": 2.46, "Cu–Ag": 2.69}, "neighbours": {"Cu1": "9 Cu (6 at 2.46 to 2.49 and 3 at 2.81 to 2.83 Å) and 3 Ag (2 at 2.69 and 1 at 2.86 Å)", "Cu2": "7 Cu (4 at 2.46 to 2.47 and 3 at 2.81 to 2.89 Å) and 5 Ag (2 at 2.70, 2 at 2.71 and 1 at 2.81 Å)", "Ag1": "4 Cu at 2.70 Å and 8 Ag (2 at 2.81, 2 at 2.87 and 4 at 2.89 Å) [cuboctahedron]", "Ag2": "6 Cu at 2.69 to 2.86 Å and 7 Ag at 2.81 to 2.97 Å"}, "lowest_mixture_of_other_formulas": [{"formula": "Cu", "share_of_atoms": 0.571}, {"formula": "Ag", "share_of_atoms": 0.429}], "energy_above_that_mixture_meV_per_atom": 80}, "structure": {"cell": {"a": 9.474, "b": 2.813, "c": 7.353, "beta": 92.39}, "sites": [["Cu", "4i", 0.1449, 0, 0.4605], ["Cu", "4i", 0.4609, 0, 0.3078], ["Ag", "2a", 0, 0, 0], ["Ag", "4i", 0.2651, 0, 0.824]], "relaxed_in": "r²SCAN", "before_relaxation": {"source": "a calculated one from the Open Quantum Materials Database", "space_group": "C2/m", "cell": {"a": 9.372, "b": 2.836, "c": 7.626, "beta": 90.62}, "sites": [["Cu", "4i", 0.1441, 0, 0.4556], ["Cu", "4i", 0.4548, 0, 0.3065], ["Ag", "2a", 0, 0, 0], ["Ag", "4i", 0.2693, 0, 0.8269]]}}, "notes_on_the_results": {"notes": ["No lower state came from starting with parallel spins."]}, "run_times": {"relaxation_and_ground_state": ["The learned potential PET-MAD, first guess at the structure, which DFT may not use (7 atoms): 12 s on 4 vCPUs (AMD EPYC).", "r²SCAN single point, 4 runs (7 atoms): from 15 s (96 k-points, spin-polarised) to 31 s (405 k-points, spin-polarised, light settings) on 4 vCPUs (Intel Xeon), summing to 93 s.", "r²SCAN single point (7 atoms, 960 k-points): 14 s on 16 vCPUs (Intel Xeon).", "r²SCAN relaxation, 2 runs (7 atoms): 10 s (400 k-points, 5 steps) and 10 s (960 k-points, 6 steps) on 16 vCPUs.", "r²SCAN single point with band energies (7 atoms, 432 k-points, bands at 614 k-points): 18 s on 16 vCPUs (Intel Xeon).", "Together these used 21 vCPU-minutes."]}}